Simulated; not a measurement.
{"formula": "BaRhZn3", "space_group": "Imma", "property": "relaxed structure and formation energy", "method": {"name": "r²SCAN", "program": "dft", "known_error": "On alloys and other crystals with few anions or none in our tests, it missed measured formation enthalpies by 0.05 eV per atom and volumes by 1.5% on average. Its competing phases and elements may have used one too. Put on one zero, their energies agreed within 0.13 meV per atom in nine of ten, but about one magnetic run in fifty ended in another state."}, "notes": ["A learned potential took the relaxation's first steps, and DFT finished it. No distortion of lower symmetry was looked for, except any that an order of spins or orbitals brings, so the crystal may be unstable against one.", "The hull is built from a list of measured and predicted phases of these elements, in the same method. Most of those were relaxed by a learned potential and then loosely by DFT, which in a few left the potential's cell as it was.", "In our tests the cohesive energies of 22 transition metals missed by 0.4 eV per atom on average, and a compound carries its elements' errors in proportion.", "The states at the Fermi level are averaged over about 0.1 eV.", "A label such as Zn1 counts that element's sites, in the structure's order.", "The formation energy is relative to bcc Ba, fcc Rh and hcp Zn.", "Our list of phases has no other structure of this formula, so none was compared."], "structure": {"cell": {"a": 6.637, "b": 9.56, "c": 7.036}, "sites": [["Ba", "4e", 0, 0.25, 0.4208], ["Rh", "4a", 0, 0, 0], ["Zn", "4e", 0, 0.25, 0.928], ["Zn", "8g", 0.25, 0.541, 0.25]], "relaxed_in": "r²SCAN", "before_relaxation": {"source": "a calculated one from the Open Quantum Materials Database", "space_group": "Imma", "cell": {"a": 6.641, "b": 9.664, "c": 7.179}, "sites": [["Ba", "4e", 0, 0.25, 0.4223], ["Rh", "4a", 0, 0, 0], ["Zn", "4e", 0, 0.25, 0.9313], ["Zn", "8g", 0.25, 0.5394, 0.25]]}}, "values": {"formation_energy_eV_per_atom": -0.398, "energy_above_hull_meV_per_atom": 0, "cohesive_energy_eV_per_atom": 2.78, "band_gap_eV": 0.0, "states_at_fermi_level_per_eV_per_atom": 0.41, "unenhanced_sommerfeld_coefficient_mJ_per_K2_per_mol_of_atoms": 0.96, "density_g_per_cm3": 6.49, "volume_Å3_per_atom": 22.32, "magnetic_order": "none", "dimensions_of_bonding": 3, "is_polar": false, "nearest_neighbours_Å": {"Rh–Zn": 2.44, "Ba–Zn": 3.46}, "neighbours": {"Ba": "12 Zn at 3.46 to 3.57 Å, 2 Rh at 3.81 Å and 2 Ba at 4.10 Å", "Rh": "6 Zn (2 at 2.44 and 4 at 2.45 Å)", "Zn1": "2 Rh at 2.44 Å (156° apart), 4 Zn at 2.88 Å and 4 Ba (1 at 3.47, 2 at 3.49 and 1 at 3.57 Å)", "Zn2": "2 Rh at 2.45 Å (162° apart), 2 Zn at 2.88 Å and 4 Ba (2 at 3.46 and 2 at 3.48 Å) [2 more Zn at 3.32 Å]"}, "lowest_mixture_of_other_formulas": [{"formula": "BaRhZn2", "space_group": "Cmcm", "share_of_atoms": 0.4, "formation_energy_eV_per_atom": -0.386, "structure_is_from": "Alexandria"}, {"formula": "BaZn5", "space_group": "Cmcm", "share_of_atoms": 0.3, "formation_energy_eV_per_atom": -0.26, "structure_is_from": "the Materials Project"}, {"formula": "BaRh2Zn3", "space_group": "Cmcm", "share_of_atoms": 0.3, "formation_energy_eV_per_atom": -0.432, "structure_is_from": "OQMD"}], "energy_above_that_mixture_meV_per_atom": -36}, "notes_on_the_results": {"notes": ["The relaxed crystal is itself among the listed phases, one from OQMD.", "No lower state came from starting with parallel spins."]}, "run_times": {"relaxation_and_ground_state": ["The learned potential PET-MAD, first guess at the structure, which DFT may not use (10 atoms): 12 s on 4 vCPUs (AMD EPYC).", "r²SCAN single point, 5 runs (10 atoms): from 9 s (144 k-points, light settings) to 21 s (144 k-points, spin-polarised, light settings) on 4 vCPUs (AMD EPYC), summing to 84 s.", "r²SCAN relaxation (10 atoms, 192 k-points, 5 steps): 11 s on 16 vCPUs (AMD EPYC).", "r²SCAN single point with band energies (10 atoms, 192 k-points, bands at 176 k-points): 15 s on 16 vCPUs (AMD EPYC).", "Together these used 13 vCPU-minutes."]}}